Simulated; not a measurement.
{"formula": "Y2CoRhAl4", "space_group": "Amm2", "property": "orbital make-up of the electronic states", "method": {"name": "r²SCAN, with Löwdin's projections of the states", "program": "our DFT code", "known_error": "In our tests on 61 crystals, our DFT code and VASP agreed within 0.05 eV on a centre and 1 point on a share nine times in ten, but another choice of orbitals often changes a share by 10 to 60% of itself, and typically moves a centre by 0.1 eV, or by 0.3 for an early metal's d and 0.7 for a metal's p."}, "notes": ["Our DFT code projects the states on free atoms' orbitals, made orthogonal by Löwdin's method, and our own script averages over energy, so counts and shares are approximate.", "A shell's centre is the mean energy of the middle 80% of its filled states, over all its element's atoms, and its marks are the means around their 10% and 90% points. Its count includes its share of the bonds, so a formally empty shell has one too.", "Energies are from the Fermi level, and states are counted down to −12 eV, or −17 for Y 4d and Al 3p. A shell may have gaps between its marks, so its centre is a mean and needn't be a level. Weight in a distant band can pull a mark far out, and the centre too.", "Densities of states are of both spins, and are converged to about 5%, except beside narrow peaks and in dips. Those at the Fermi level are averaged over about 0.1 eV, so beside a steep edge they take in its tail.", "The rest of the states lies in shells that aren't named, such as most elements' outer s, or in no orbital, as between the atoms. Most metals' empty p shells aren't projected on, so their neighbours' counts and shares take in part of that weight.", "The d shell of Y is wide enough to take in part of the neighbours' states, so its weight in the filled states and at the Fermi level can be too high.", "The remaining notes are on the crystal's structure and ground state.", "r²SCAN puts the magnetic metals Cr, Fe and Co too low in energy beside many of their compounds, so one that has been made can seem unstable, most of all where that element is among its competing phases."], "structure": {"cell": {"a": 7.064, "b": 4.085, "c": 10.127}, "sites": [["Y", "2a", 0, 0, 0], ["Y", "2b", 0.5, 0, 0.1204], ["Co", "2a", 0, 0, 0.2739], ["Rh", "2b", 0.5, 0, 0.8442], ["Al", "4c", 0.186, 0, 0.7197], ["Al", "4c", 0.2966, 0, 0.3963]], "relaxed_in": "r²SCAN", "starting_structure": "a calculated one from the Open Quantum Materials Database"}, "values": {"filled_shells": {"Y 4d": {"electrons_per_atom": 2.1, "centre_eV": -2.31, "lower_mark_eV": -5.7, "upper_mark_eV": -0.3}, "Co 3d": {"electrons_per_atom": 8.0, "centre_eV": -1.39, "lower_mark_eV": -2.6, "upper_mark_eV": -0.5}, "Rh 4d": {"electrons_per_atom": 8.5, "centre_eV": -2.93, "lower_mark_eV": -4.5, "upper_mark_eV": -1.4}, "Al 3p": {"electrons_per_atom": 2.2, "centre_eV": -2.84, "lower_mark_eV": -6.2, "upper_mark_eV": -0.5}}, "states_at_the_fermi_level_per_eV_per_atom": 0.64, "mean_states_per_eV_per_atom_in_ranges_from_the_fermi_level": {"−1.5 to 0 eV": 0.86, "−0.3 to 0 eV": 0.61, "0 to 0.3 eV": 0.62, "0 to 1.5 eV": 0.39}, "shares_at_the_fermi_level_percent": {"Al 3p": 35, "Y 4d": 30, "Co 3d": 18, "Rh 4d": 6, "the rest": 10}, "states_at_the_fermi_level_per_eV_per_atom_of_its_element": {"Y 4d": 0.77, "Co 3d": 0.95, "Rh 4d": 0.33, "Al 3p": 0.44}}, "ground_state": {"method": "r²SCAN", "program": "our DFT code", "energy_above_hull_meV_per_atom": 33, "magnetic_order": "none"}, "notes_on_the_results": {"notes": ["Within 1.5 eV of the Fermi level the density of states, per eV and atom and averaged over about 0.1 eV, is highest (1.19) at −1.20 eV. It stays above half of that from −2.48 to −0.12 eV, which reaches beyond those 1.5 eV. Within 1.5 eV of the Fermi level it is lowest (0.25) at +0.85 eV."]}, "run_times": {"this_property": ["Our DFT code, r²SCAN single point with density of states (8 atoms, 405 k-points, 2,890-point k-mesh for the density of states): 29 s on 16 vCPUs (AMD EPYC)."]}}